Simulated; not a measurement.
{"formula": "Nb2FeIr5", "space_group": "Amm2", "property": "magnetic ground state among collinear orders", "method": {"name": "r²SCAN", "program": "dft", "known_error": "On metals of V to Ni other than oxides and halides in our tests, it told rightly whether a magnet has a net moment or is an antiferromagnet in 82 of 96, made strong magnets' net moments 14% too large on average, and gave moments to 13 of 22 that have no magnetic order. Its competing phases and elements may have used any of our builds. Put on one zero, their energies agreed within 0.13 meV per atom in nine of ten, but about one magnetic run in fifty ended in another state."}, "notes": ["The moments are spins alone, and a site's is that within a sphere whose radius is about 0.4 of its atom's shortest bond.", "A label such as Nb1 counts that element's sites, in the structure's order.", "The values with spin–orbit coupling rest on a further run, with no atom moved and the spins started along c. All the others leave it out.", "r²SCAN puts the magnetic metals Cr, Fe and Co too low in energy beside many of their compounds, so one that has been made can seem unstable, most of all where that element is among its competing phases.", "Plain r²SCAN's moments in the antiferromagnetic metals that we tested were about right where the measured ones are large, but 1 to 2 μB too high where those are about 2 μB or less. Plain r²SCAN also gives moments, small or large, to many metals that have no magnetic order."], "caution": "Some of these results are doubtful; see the notes after them.", "values": {"magnetic_order": "antiferromagnetic", "kind_of_order_is_decided_in_this_method": true, "net_moment_μB_per_formula_unit": 0.0, "site_moments_μB": {"Nb1": [0.08, -0.08], "Nb2": [0.06, -0.06], "Fe": [2.83, -2.83], "Ir2": [0.08, -0.08]}, "with_spin_orbit": {"sizes_of_spin_moments_μB": {"Fe": 2.81}}, "without_it_on_the_same_k_points": {"sizes_of_spin_moments_μB": {"Fe": 2.82}}, "list_of_orders": [{"order": "the ground state's order (spins opposed in none of the Fe–Fe pairs at 4.44 Å, all at 5.51 Å and none at 5.53 Å)", "energy_meV_per_magnetic_atom": -91}, {"order": "spins opposed in none of the Fe–Fe pairs at 4.44 Å, half at 5.51 Å and all at 5.53 Å", "energy_meV_per_magnetic_atom": -27}, {"order": "spins opposed in all of the Fe–Fe pairs at 4.44 Å, all at 5.51 Å and none at 5.53 Å", "energy_meV_per_magnetic_atom": -17.8}, {"order": "parallel spins", "energy_meV_per_magnetic_atom": 0}]}, "structure": {"cell": {"a": 4.446, "b": 5.534, "c": 9.526}, "sites": [["Nb", "2a", 0, 0, 0], ["Nb", "2b", 0.5, 0, 0.3284], ["Fe", "2a", 0, 0, 0.503], ["Ir", "2b", 0.5, 0, 0.8268], ["Ir", "4d", 0, 0.2443, 0.7492], ["Ir", "4e", 0.5, 0.2427, 0.5779]], "relaxed_in": "r²SCAN", "starting_structure": "a calculated one from the Open Quantum Materials Database"}, "ground_state": {"method": "r²SCAN", "program": "dft", "energy_above_hull_meV_per_atom": 38}, "notes_on_the_results": {"notes": ["By their coarse meshes of k-points, the list's energies can be several meV off.", "Spins are parallel out to 4.45 Å, and opposed in all of the Fe–Fe pairs at 5.51 Å and in none at 5.53 Å. The spins form alternating (001) layers, 4.8 Å apart.", "This is the lowest state found from seven collinear starts. The list's distances and energies, per Fe, are from rougher runs with fewer k-points, on the structure relaxed from parallel spins. With the two compared states relaxed and with the full k-points, this state lies 83 meV per Fe below parallel spins. The list leaves out further states, from +35 up."]}}